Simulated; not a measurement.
{"formula": "LaY2NpO8", "space_group": "P2/m", "property": "band gap", "method": {"name": "HSE06, without phonons or spin–orbit coupling, but for the values that name the coupling", "program": "dft", "known_error": "In our three tests on gaps that end in an empty f level, HSE06 without spin–orbit coupling lay 0 to 1.1 eV above the measured optical gap."}, "notes": ["HSE06's band edges were sought on its k-mesh, at points where the ground state's bands lie at or near their edges, and where its own levels pointed to a narrower gap. So a place that symmetry doesn't fix is usually taken from those bands, and is only rough.", "The change that spin–orbit coupling makes to the gap is from HSE06 made self-consistent with it.", "Coordinates of k are in the reciprocal axes of the conventional cell.", "The remaining notes are on the crystal's structure and ground state.", "The ground state's two gaps alone don't show whether spin–orbit coupling has inverted the bands."], "structure": {"cell": {"a": 3.926, "b": 7.501, "c": 5.4, "beta": 93.85}, "sites": [["La", "1a", 0, 0, 0], ["Y", "2l", 0.5, 0.245, 0.5], ["Np", "1b", 0, 0.5, 0], ["O", "2m", 0.4911, 0, 0.7372], ["O", "2n", 0.4562, 0.5, 0.2244], ["O", "4o", 0.0265, 0.2868, 0.7597]], "relaxed_in": "r²SCAN", "starting_structure": "a calculated one from the Alexandria database"}, "values": {"band_gap_eV": 1.37, "gap_type": "indirect", "valence_top_at": "near k = (0.19, 0.5, −0.01)", "conduction_bottom_at": "zone-boundary point k = (0.5, 0.5, 0)", "least_direct_gap_eV": 1.62, "least_direct_gap_at": "near k = (0.42, 0.43, −0.02)", "band_gap_with_spin_orbit_eV": 1.19, "least_direct_gap_with_spin_orbit_eV": 1.44}, "ground_state": {"method": "r²SCAN", "program": "dft", "energy_above_hull_meV_per_atom": 64, "band_gap_eV": 0.28, "band_gap_with_spin_orbit_eV": 0.2, "magnetic_order": "none"}, "run_times": {"this_property": ["HSE06 single point with band energies, 2 runs (12 atoms): 2.2 min (72 k-points, bands at 7 k-points) and 5.0 min (108 k-points, bands at 9 k-points) on 16 vCPUs (Intel Xeon).", "HSE06+SOC single point with band energies (12 atoms, 72 k-points, bands at 2 k-points): 13 min on 16 vCPUs (Intel Xeon).", "Together these used 5.3 vCPU-hours."]}}